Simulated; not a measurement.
{"formula": "Ti4IrSb2", "space_group": "I4/mcm", "property": "Mössbauer parameters", "of": {"nucleus": "121Sb"}, "method": {"name": "r²SCAN", "program": "dft", "known_error": "In our tests its isomer shifts missed 16 measured ones by 0.5 mm/s on average, and its quadrupole couplings missed 83 measured ones of various elements, three of them Sb's, by 10% in the median."}, "notes": ["The parameters are for atoms at rest. Velocities are for the γ ray of 37.13 keV. The coupling is eQVzz, for the ground level's tabulated quadrupole moment Q of −543 mb (Stone, IAEA, INDC(NDS)-0833, 2021).", "The hyperfine field rests on the calculated magnetic order, leaves out its orbital and dipolar parts, and isn't given as a value. At Sb in Pd₂MnSb it was 15% too large (Phys. Rev. C 13, OSTI 7362589).", "The isomer shift is against InSb, from the density at the nucleus by a straight line that is fitted to the measured shifts of 16 sites. In our tests that line put InSb itself at +0.47 mm/s, and not at zero. How well it ranks similar crystals hasn't been tested.", "Spin–orbit coupling is left out, which can move the gradients at and beside Ir and Sb. In our tests it moved some heavy elements' by next to nothing, and Bi's in Bi₂Se₃ by over half.", "The gradients are those of the magnetic state, whose order, uneven filling of the orbitals or slight distortion can give a site a gradient or an asymmetry that the structure's symmetry forbids."], "caution": "The crystal's structure or ground state is in some doubt; see the notes after the results.", "structure": {"cell": {"a": 10.391, "c": 5.089}, "sites": [["Ti", "16k", 0.0833, 0.2067, 0], ["Ir", "4a", 0, 0, 0.25], ["Sb", "8h", 0.1458, 0.6458, 0]], "relaxed_in": "r²SCAN", "starting_structure": "a calculated one, made by putting other elements into a structure from the Materials Project or the Crystallography Open Database and relaxing it with the learned potential PET-OMat"}, "values": {"sites": {"Sb": {"isomer_shift_mm_per_s": 1.16, "quadrupole_coupling_mm_per_s": -4.4, "Vzz_1e21_V_per_m2": 10.0, "asymmetry": 0.26, "Vzz_axis": "along c", "contact_hyperfine_field_T": null}}}, "ground_state": {"method": "r²SCAN", "program": "dft", "energy_above_hull_meV_per_atom": 55, "magnetic_order": "antiferromagnetic"}, "notes_on_the_results": {"notes": ["At Sb the calculation gives a contact hyperfine field of size 7.8 T.", "By Löwdin's projections, Sb's valence shell holds 1.63 s and 3.91 p electrons, of which the p orbital along the axis of Vzz holds 1.29 electrons, and the two across it 1.31 each on average. These counts move charge from anions to cations, so they compare only between sites with like neighbours, and to about 0.03 electron. In our tests an imbalance of under 0.2 electron followed the gradient poorly. In a few test crystals an s electron was worth about −19 mm/s of shift, and a p electron +1.", "The remaining notes are on the crystal's structure and ground state.", "DFT often gives a metal weak moments that the real one lacks, so this one's may not be real."]}, "run_times": {"this_property": ["r²SCAN single point with electric field gradients, 2 runs (28 atoms, spin-polarised): 71 s (90 k-points) and 2.2 min (180 k-points) on 16 vCPUs (AMD EPYC).", "r²SCAN single point (28 atoms, 160 k-points, spin-polarised): 1.7 min on 16 vCPUs (AMD EPYC).", "Together these used 81 vCPU-minutes."]}}